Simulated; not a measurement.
{"formula": "CeSiO4", "space_group": "I4_1/amd", "property": "point defect", "of": {"defect": "interstitial O"}, "method": {"name": "r²SCAN supercell at one k-point, searched from several starting structures in PBEsol, relaxed in VASP, given its energies by single points in our DFT code, corrected for its size, and set against HSE06's band edges", "program": "VASP 6.6.1 for the supercells' structures, with our DFT code for their energies, our DFT code for the band edges and the permittivity, and pydefect 0.10.1 for the correction", "known_error": "This sort of defect wasn't checked systematically, but donors' levels deeper than 0.1 eV were 0.4 eV from measured ones on average, and anion vacancies' 0.6 eV; formation energies were 0.5 eV off for Schottky and Frenkel pairs, nearly all in halides, and a like calculation of neutral oxygen vacancies was 0.8 eV off. All those tests but the oxygen vacancies' had VASP's energies for the supercells, and not our DFT code's. The cells weren't relaxed again in our DFT code, which would usually change the energies only slightly. A capture's relaxation and emission peak are more sensitive to that."}, "notes": ["Charges from +2 to −2 were calculated, in a supercell of 72 atoms whose images lie 9.9 Å apart. There, at one mean-value k-point, away from Γ, VASP relaxed 16 defect structures with PBEsol, and then, with r²SCAN, the best at each charge that the defect held. A relaxation stops, often at its first step in the second functional, once it is predicted to gain under 4 meV more in the first or 8 meV in the second, and that gain is counted. One that runs out of steps may have up to 50 meV left. The size correction (after Kumagai and Oba) uses a static permittivity of 16 to 22 by axis.", "O₂ is taken as no richer than at 1000 K and 1 bar, and all else is at 0 K.", "The remaining notes are on the crystal's structure and ground state.", "The gap in r²SCAN is typically 20 to 30% too narrow, by our tests."], "caution": "Some of these results are doubtful; see the notes after them.", "structure": {"origin_choice": 2, "cell": {"a": 6.996, "c": 6.234}, "sites": [["Ce", "4a", 0, 0.75, 0.125], ["Si", "4b", 0, 0.25, 0.375], ["O", "16h", 0, 0.0712, 0.2066]], "relaxed_in": "r²SCAN", "starting_structure": "a measured one from the Crystallography Open Database"}, "values": {"host_band_gap_eV": 3.18, "stable_charges": [2, 1, 0, -2], "transition_levels": [{"charges": "+2/+1", "above_valence_band_eV": 0.5, "below_conduction_band_eV": 2.68}, {"charges": "+1/0", "above_valence_band_eV": 1.06, "below_conduction_band_eV": 2.12}, {"charges": "0/-2", "above_valence_band_eV": 2.88, "below_conduction_band_eV": 0.3}], "formation_energy_with_fermi_level_at_valence_band_top_eV": {"+2": 1.21, "+1": 1.72, "0": 2.78, "-1": 5.78, "-2": 8.53}, "formation_energy_with_fermi_level_in_mid_gap_eV": 2.78, "growth_for_these_energies": {"favours_the_defect": "most", "chemical_potentials_from_elements_at_0_K_eV": {"O": -1.1}, "in_equilibrium_with": ["the phases into which the crystal would decompose, in its place", "O₂ gas at 1000 K and 1 bar"]}, "opposite_growth": {"chemical_potentials_from_elements_at_0_K_eV": {"O": -2.56}, "in_equilibrium_with": ["the phases into which the crystal would decompose, in its place", "solid CeO₂ from the Materials Project", "solid SiO₂ from the Materials Project", "solid Ce₂Si₂O₇"], "adds_to_formation_energy_eV": 1.46}, "unpaired_electrons": {"+2": 0, "+1": 1, "0": 0, "-2": 0}, "capture_of_a_carrier": {"charge_before": 1, "captures": "electron", "zero_phonon_line_eV": 2.12, "relaxation_energy_eV": 1.1, "mean_phonon_energy_meV": 51, "huang_rhys_factor": 21.5, "classical_barrier_to_nonradiative_capture_eV": 0.23, "emission_peak_if_radiative_eV": 1.01, "emission_width_at_300_K_eV": 0.64}}, "ground_state": {"method": "r²SCAN", "program": "our DFT code", "energy_above_hull_meV_per_atom": 22, "magnetic_order": "none"}, "notes_on_the_results": {"notes": ["Aligned by the mean electrostatic potential, HSE06's valence-band top lies 0.69 eV below r²SCAN's, and its conduction-band bottom 0.70 eV above r²SCAN's, whose gap is 1.80 eV with the supercell's settings. Unless it is said below, a deep level stays put while those edges move, so its depth changes by that edge's shift.", "The formation energies and levels are from single points in our DFT code with r²SCAN, at the same k-point, on the structures that VASP relaxed: the perfect cell's and the defect's at charges of +2, +1, 0, −1 and −2. The elements' energies are our DFT code's too, as the chemical potentials are. The structures, the spins, the orbitals that decide which states count and the relaxation that follows a capture are VASP's. So are r²SCAN's own gap and band edges above, and the energy by which the perfect crystal traps a carrier, which therefore compares only roughly with the energies here.", "The level (0/−2) takes more than one electron at once (negative U), and there the charge −1 lies 0.12 eV higher.", "At a charge of −2, it has 2 Si at 1.78 to 1.82 Å and 1 Ce at 2.47 Å. At a charge of 0, it has 1 O at 1.50 Å. At a charge of +1, with one unpaired electron and 71% of the atoms' spin on two O, it has 1 O at 1.39 Å. At a charge of +2, it has 2 O at 1.48 to 1.51 Å.", "These energies put the crystal 22 meV per atom above its competing phases of other formulas, which is within the functional's error, so it is taken as level with them, which narrows the chemical potentials' range or fixes them. From its element at 0 K, whatever else that would form, it costs 1.10 eV less.", "At a charge of +1 the defect can capture an electron from the conduction-band bottom, which frees 2.12 eV. The atoms then move, by 3.1 amu^½ Å in mass-weighted distance, and give 1.10 eV to phonons, so the emission peaks at 1.01 eV. Of that relaxation, 0.26 eV is the correction for the cell's size, mostly for the ions' polarisation beyond it. The motion and its forces are only those within the cell. By the forces that set off that motion, the phonons' mean energy is 51 meV, and so the Huang–Rhys factor is 22. That makes the band 0.56 eV wide at half its height in the cold, and 0.64 eV at 300 K. The two states' parabolas cross 0.23 eV up, which is the classical barrier to capture without light. Any error in HSE06's gap passes into these energies. Stiff modes rule the phonons' mean energy, so the Huang–Rhys factor is a lower bound. The electron is taken from its band's edge, though by this method it first traps itself in this crystal, by 0.44 eV, which would lower the zero-phonon line by as much. In our tests in GaN, this method's emission peaks were 0.15 to 0.9 eV too low.", "Much of the conduction-band bottom lies on Ce, whose 4f levels r²SCAN misplaces, so the defect's levels are less sure than usual. Not every starting structure settled in the search for a distortion that traps a hole at a charge of −2, so a lower state at a charge of −1 may have been missed.", "These further numbers aren't settled. At a charge of −1 the search for a trapped hole found one that is bound by 1.58 eV, but its level reached the gap's other edge, where this method can't follow it. The distortion that traps the hole costs 0.82 eV, so that its light would peak at 0.78 eV.", "The level (+2/+1) lies inside r²SCAN's own valence band, and would leave the gap if it moved with that edge to HSE06's. The level (0/−2) lies inside r²SCAN's own conduction band, and would leave the gap if it moved with that edge to HSE06's. By this method, the last electron at a charge of −2 is bound hardly more deeply, if at all, than one that traps itself in the perfect crystal, which gains 0.44 eV with its self-interaction avoided. So it may belong or pass to the host, and that charge may not be stable. Each charge's spin was chosen at a k-point that splits degenerate levels, and in PBEsol unless another came close there, so a higher one may be the true one. Only its likeliest places were calculated, so a lower one may have been missed. Only the nearest neighbours are listed, so longer bonds may be left out. HSE06 often makes so wide a gap too narrow, by a few tenths of an eV or, in the widest, by over 2 eV, so levels may lie further from one edge or both than is given, and one just inside the true gap may be missed. The edges' error also passes into the formation energies of charged states, and of those with a shallow or localised carrier."]}, "run_times": {"this_property": ["Our DFT code, r²SCAN single point, 7 runs: from 7 s (12 atoms, 4×4×4 k-mesh) to 2.0 min (72 atoms, 1 k-point) on 4 vCPUs (Intel Xeon), summing to 10 min.", "Our DFT code, HSE06 single point with band energies (12 atoms, 4×4×4 k-mesh, bands at 3 k-points): 31 s on 16 vCPUs (Intel Xeon).", "Our DFT code, r²SCAN single point with band energies (12 atoms, 5×5×5 k-mesh, bands at 4 k-points): 8 s on 4 vCPUs (Intel Xeon).", "Our DFT code, r²SCAN DFPT Γ-point phonons, permittivity and Born charges with their ground state (12 atoms, 5×5×5 k-mesh, 6×6×6 k-mesh for the field's response in a reduced basis, 12×12×12 k-mesh for the sum of the electric susceptibility): 4.5 min on 16 vCPUs (Intel Xeon).", "pydefect, finite-size charge corrections, 23 runs: 1 to 3 s each on 4 vCPUs (AMD EPYC), summing to 52 s.", "Its runs, timed or not, include those on the perfect crystal, and any on an element, but not those behind its hull of competing phases."]}}